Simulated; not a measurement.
{"formula": "Ti4FeCo", "space_group": "P4/mmm", "property": "magnetocrystalline anisotropy and orbital moments", "method": {"name": "r²SCAN with spin–orbit coupling, in the projected form, by second variation, summed by tetrahedra", "program": "dft", "known_error": "On 20 ferromagnetic metals in our tests, given their measured structures and orders, it had the measured easy direction for 16 and the anisotropy constant within a factor of two for 10, but another order can reverse its sign. r²SCAN has no unique form for spins that can tilt. On 60 random magnets with small cells, in the DFT code but with smearing, older PAW data and coarser k-meshes, the spin–orbit part in its multicollinear form, which we trust less, differed from the projected form's by a median of 21%, and had the other sign for 6. In the projected form, second variation came within 10% of self-consistent runs for 56 of the 58 of those that had both."}, "notes": ["The anisotropy is for 0 K, and includes the dipolar energy. We haven't tested the orbital moments against measurements.", "An element's sites are numbered as they come in the structure.", "The remaining notes are on the crystal's structure and ground state.", "r²SCAN puts the magnetic metals Cr, Fe and Co too low in energy beside many of their compounds, so one that has been made can seem unstable, most of all where that element is among its competing phases.", "r²SCAN can give a metal moments that are too large, or that the real one lacks, and can choose the wrong order."], "values": {"anisotropy_constant_MJ_per_m3": 0.049, "anisotropy_energy_meV_per_magnetic_atom": 0.013, "easy_axis": "c", "direction_is_clear_of_the_k_point_error": true, "spin_magnetisation_T": 0.18, "orbital_moments_μB": {"spins along c": {"Ti1": -0.005, "Ti2": -0.008, "Fe": 0.023, "Co": 0.041}, "spins along a": {"Ti1": -0.005, "Ti2": -0.007, "Fe": 0.022, "Co": 0.041}}}, "structure": {"cell": {"a": 2.998, "c": 9.619}, "sites": [["Ti", "2g", 0, 0, 0.3454], ["Ti", "2h", 0.5, 0.5, 0.1508], ["Fe", "1a", 0, 0, 0], ["Co", "1d", 0.5, 0.5, 0.5]], "relaxed_in": "r²SCAN", "starting_structure": "a calculated one from the Alexandria database"}, "ground_state": {"method": "r²SCAN", "program": "dft", "energy_above_hull_meV_per_atom": 46, "magnetic_order": "ferromagnetic"}, "notes_on_the_results": {"notes": ["Spin–orbit coupling is added to the collinear state by second variation. In r²SCAN the spin moments within atomic spheres are Ti1 −0.07, Ti2 −0.31, Fe 1.34, Co 1.29 μB. The magnetic atoms are taken to be those of Fe and Co.", "The easy axis is c. Spins at right angles to it, along a, cost 0.0132 meV per magnetic atom more, so K = 0.049 MJ/m³, to within about 0.004 from the k-points and how they are summed.", "In meV per magnetic atom, the energy along a less that along c is made of +0.0164 from spin–orbit coupling in second variation with smearing, +0.0024 from removing the smearing and −0.0056 from the dipolar fields between the atoms (without a sample's shape). Half the change in each element's spin–orbit energy is Ti +0.0080, Fe +0.0078, Co +0.0001. That splits what two elements cause together equally between them, and would add up to the first part if second order were exact.", "Orbital moments are means over a site's atoms, projected on orthogonalised (Löwdin) atomic orbitals, in second variation, and positive where parallel to the atom's spin.", "The anisotropy field 2|K|/M would be 0.69 T and the hardness 1.39, but no field, magnetic hardness or energy product is given as a value where μ₀M is under 0.2 T.", "The dipolar part is summed over the spin density of the run without spin–orbit coupling. It leaves out each atom's field on itself, taking an atom to be all the points that lie nearest to it. With touching spheres as the atoms, it would be −0.0048 meV per magnetic atom, in place of −0.0056.", "In its projected form, r²SCAN sees the spin density only along the direction that is being tested, so a tilt of the spins away from that direction has no exchange field.", "The moments in this calculation differ from the ground state's by up to 0.17 μB, so it may be in another electronic state, with another anisotropy.", "The finest k-mesh has 3,888 points. The directions' energies are summed on it by tetrahedra, which have no smearing but converge more slowly with the k-mesh. The density, the spin and orbital moments and the elements' shares have a Gaussian smearing of 0.1 eV. The PAW data and the cutoff, of 561 eV, are the defaults of the DFT code."]}, "run_times": {"this_property": ["r²SCAN single point (6 atoms, 486 k-points, spin-polarised): 23 s on 4 vCPUs (Intel Xeon).", "NumPy and SciPy, dipolar sum over the spin density: 3 s on 4 vCPUs (Intel Xeon).", "r²SCAN single point with force-theorem magnetic anisotropy, continued from the converged state (6 atoms, 486 k-points, 3,888-point k-mesh for the non-self-consistent bands, spin-polarised): 2.3 min on 4 vCPUs (Intel Xeon).", "Together these used 11 vCPU-minutes."]}}